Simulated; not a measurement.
{"formula": "TaNb14Sn", "space_group": "P4/mmm", "property": "relaxed structure and formation energy", "method": {"name": "r²SCAN", "program": "dft", "known_error": "On alloys and other crystals with few anions or none in our tests, it missed measured formation enthalpies by 0.05 eV per atom and volumes by 1.5% on average. Its competing phases and elements may have used any of our builds. Put on one zero, their energies agreed within 0.13 meV per atom in nine of ten, but about one magnetic run in fifty ended in another state."}, "notes": ["A learned potential took the relaxation's first steps, and DFT finished it. No distortion of lower symmetry was looked for, except any that an order of spins or orbitals brings, so the crystal may be unstable against one.", "The values with spin–orbit coupling rest on a further run, with no atom moved. All the others leave it out.", "The hull is built from a list of measured and predicted phases of these elements, in the same method. Most of those were relaxed by a learned potential and then loosely by DFT, which in a few left the potential's cell as it was.", "In our tests the cohesive energies of 22 transition metals missed by 0.4 eV per atom on average, and a compound carries its elements' errors in proportion.", "The states at the Fermi level are averaged over about 0.1 eV.", "A label such as Nb1 counts that element's sites, in the structure's order.", "The formation energy is relative to bcc Ta, bcc Nb and grey Sn.", "Our list of phases has no other structure of this formula, so none was compared.", "r²SCAN puts grey tin, the reference for Sn, about 0.1 eV per atom too far below white tin, the metal (against the real difference in Mehl et al., arXiv:2010.07168). So a metal's formation energy can be about 0.1 eV too high for each Sn atom, as our fit to measured intermetallics also finds, with a wide scatter. That changes its energy above the hull only where elemental Sn is a competing phase."], "structure": {"cell": {"a": 6.633, "c": 6.644}, "sites": [["Ta", "1a", 0, 0, 0], ["Nb", "1b", 0, 0, 0.5], ["Nb", "1d", 0.5, 0.5, 0.5], ["Nb", "2e", 0, 0.5, 0.5], ["Nb", "2f", 0, 0.5, 0], ["Nb", "8r", 0.2448, 0.2448, 0.2561], ["Sn", "1c", 0.5, 0.5, 0]], "relaxed_in": "r²SCAN", "before_relaxation": {"source": "a calculated one from the Alexandria database", "space_group": "P4/mmm", "cell": {"a": 6.658, "c": 6.666}, "sites": [["Ta", "1a", 0, 0, 0], ["Nb", "1b", 0, 0, 0.5], ["Nb", "1d", 0.5, 0.5, 0.5], ["Nb", "2e", 0, 0.5, 0.5], ["Nb", "2f", 0, 0.5, 0], ["Nb", "8r", 0.2453, 0.2453, 0.2555], ["Sn", "1c", 0.5, 0.5, 0]]}}, "values": {"formation_energy_eV_per_atom": -0.04, "energy_above_hull_meV_per_atom": 35, "cohesive_energy_eV_per_atom": 6.37, "band_gap_eV": 0.0, "states_at_fermi_level_per_eV_per_atom": 1.14, "unenhanced_sommerfeld_coefficient_mJ_per_K2_per_mol_of_atoms": 2.7, "density_g_per_cm3": 9.09, "volume_Å3_per_atom": 18.27, "magnetic_order": "none", "formation_energy_with_spin_orbit_eV_per_atom": -0.041, "band_gap_with_spin_orbit_eV": 0.0, "states_at_fermi_level_with_spin_orbit_per_eV_per_atom": 1.15, "dimensions_of_bonding": 3, "is_polar": false, "nearest_neighbours_Å": {"Nb–Nb": 2.81, "Ta–Nb": 2.86, "Nb–Sn": 2.94}, "neighbours": {"Ta": "14 Nb (8 at 2.86 and 6 at 3.32 Å)", "Nb1": "12 Nb (8 at 2.81 and 4 at 3.32 Å) and 2 Ta at 3.32 Å", "Nb2": "12 Nb (8 at 2.89 and 4 at 3.32 Å) and 2 Sn at 3.32 Å", "Nb3": "14 Nb (8 at 2.85 and 6 at 3.32 Å)", "Nb4": "10 Nb (8 at 2.90 and 2 at 3.32 Å), 2 Ta at 3.32 Å and 2 Sn at 3.32 Å", "Nb5": "12 Nb at 2.81 to 3.40 Å, 1 Ta at 2.86 Å and 1 Sn at 2.94 Å", "Sn": "14 Nb (8 at 2.94 and 6 at 3.32 Å)"}, "lowest_mixture_of_other_formulas": [{"formula": "TaNb6Sn", "space_group": "Pm-3", "share_of_atoms": 0.5, "formation_energy_eV_per_atom": -0.15, "structure_is_from": "OQMD"}, {"formula": "Nb", "share_of_atoms": 0.5}], "energy_above_that_mixture_meV_per_atom": 35}, "notes_on_the_results": {"notes": ["The relaxed crystal is itself among the listed phases, one from Alexandria.", "No lower state came from starting with parallel or opposed spins."]}, "run_times": {"relaxation_and_ground_state": ["The learned potential PET-MAD, first guess at the structure, which DFT may not use (16 atoms): 13 s on 4 vCPUs (AMD EPYC).", "r²SCAN single point, 13 runs (16 atoms): from 14 s (36 k-points, spin-polarised) to 52 s (108 k-points, spin-polarised, light settings) on 4 vCPUs, summing to 6.5 min.", "r²SCAN single point (16 atoms, 686 k-points): 35 s on 16 vCPUs (Intel Xeon).", "r²SCAN relaxation (16 atoms, 128 k-points, 5 steps): 13 s on 16 vCPUs (Intel Xeon).", "r²SCAN single point with band energies (16 atoms, 150 k-points, bands at 98 k-points): 18 s on 16 vCPUs (Intel Xeon).", "r²SCAN single point with density of states (16 atoms, 54 k-points, 432-point k-mesh for the density of states): 15 s on 16 vCPUs (Intel Xeon).", "r²SCAN+SOC single point with density of states (16 atoms, 54 k-points, 432-point k-mesh for the density of states): 40 s on 16 vCPUs (Intel Xeon).", "Together these used 59 vCPU-minutes."]}}